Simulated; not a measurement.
{"formula": "PtSnTe", "space_group": "Pca2_1", "property": "refractive index and optical absorption", "method": {"name": "r²SCAN by independent particles, moved to HSE06's gap, without excitons, local fields, phonons or spin–orbit coupling", "program": "dft", "known_error": "In our tests on 54 crystals with direct gaps over 1.2 eV, it missed the refractive index measured below the gap by 3% on average, while Abbe numbers were about a quarter too high, and absorption near the edge was often only half the measured."}, "notes": ["If p, d or f levels of Pt and Te form a band edge, spin–orbit coupling mixes them, which can brighten a weak or forbidden transition, though not one that parity forbids, and can shrink the spread between polarisations.", "The onsets share the error of HSE06's gap. In our tests on nine compounds of Pd, Pt or Ir without moments, none an oxide, fluoride or chloride, HSE06 missed the measured gap by 0.3 eV on average, either way.", "Coordinates of k are in the reciprocal axes of the conventional cell."], "caution": "Some of these results are doubtful; see the notes after them.", "values": {"refractive_index_at_long_wavelengths": 5.06, "electronic_permittivity": 25.6, "refractive_index_at_589_nm": 5.47, "refractive_index_at_589_nm_by_polarisation": {"along a": 5.38, "along b": 5.72, "along c": 5.32}, "birefringence_at_long_wavelengths": 0.084, "birefringence_at_589_nm": 0.395, "abbe_number": null, "onset_of_direct_absorption_at_1_per_μm_eV": 0.55, "onset_above_band_gap_eV": 0.38, "onset_of_direct_absorption_at_10_per_μm_eV": 1.12, "direct_absorption_at_589_nm_per_μm": 50, "efficiency_of_an_ideal_solar_cell_0.5_μm_thick_by_direct_absorption_percent": 0.7}, "structure": {"cell": {"a": 6.542, "b": 6.567, "c": 6.528}, "sites": [["Pt", "4a", 0.0043, 0.2452, 0], ["Sn", "4a", 0.1286, 0.1189, 0.37], ["Te", "4a", 0.1247, 0.6287, 0.1229]], "relaxed_in": "r²SCAN", "starting_structure": "a calculated one from the Materials Cloud three-dimensional crystals database, as copied in the data set Massive Atomic Diversity"}, "ground_state": {"method": "r²SCAN", "program": "dft", "energy_above_hull_meV_per_atom": 0, "magnetic_order": "none"}, "notes_on_the_results": {"notes": ["Every transition is moved up by 0.13 eV, which makes the least direct gap 0.38 eV, as in HSE06. The band gap in HSE06 is 0.17 eV, and without phonons nothing is absorbed between the two.", "The transition across r²SCAN's least direct gap, at a point near k = (0, 0.19, 0), is weak: its Kane energy 2|p|²/m is 0.19 eV, as a mean over polarisations (0.57 along a, 0.00 along b and 0.00 along c). The first transition at that point whose mean Kane energy is 1 eV or more lies 0.59 eV higher.", "Some polarisation reaches 1 per μm at 0.41 eV, and at 0.90 eV all of them do, a spread of 0.49 eV. By axis, it is first reached at 0.41 eV along a, 0.56 eV along b and 0.90 eV along c.", "Up to 7 eV, the mean ε₂, smoothed, has a peak of 31 at 2.4 eV.", "Light of 589 nm lies above the direct gap, so the index there is the real part of a complex one, which we haven't tested and which can change fast with the wavelength. The mean index doesn't rise from 656 nm to 486, where it is 5.56 and 4.61, so it has no Abbe number.", "Sunlight (AM1.5G) offers 69.0 mA/cm² above the band gap of 0.17 eV, of which a film 500 nm thick on a mirror, with no reflection at its front, absorbs 64.2 by direct transitions. With only the radiative loss of a perfect absorber with that gap, a film's efficiency would be 0.7%.", "Spin–orbit coupling, which is left out, narrows the least direct gap by 0.08 eV, and may move the onsets by as much. A solar cell's efficiency could be far from this one.", "Spin–orbit coupling may invert these bands, which would make this spectrum's edge false.", "The remaining notes are on the crystal's structure and ground state.", "Without spin–orbit coupling, a narrow gap in r²SCAN of a compound of Sb, Te, Hg or Tl can be too wide as well as too narrow."]}, "run_times": {"this_property": ["HSE06 single point with band energies, 3 runs (12 atoms, 54 k-points): from 71 s (bands at 9 k-points) to 82 s (bands at 6 k-points) on 16 vCPUs (AMD EPYC), summing to 3.8 min.", "HSE06 single point (12 atoms, 54 k-points): 73 s on 16 vCPUs (AMD EPYC).", "r²SCAN single point with independent-particle optics, 2 runs (12 atoms, 108 k-points): 53 s (1 k-point for the optics, 36 empty bands) and 19 min (73 empty bands) on 4 vCPUs (AMD EPYC).", "Together these used 2.6 vCPU-hours."]}}